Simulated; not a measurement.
{"formula": "V2Mn4GeSi", "space_group": "P4/mmm", "property": "magnetic ground state among collinear orders", "method": {"name": "r²SCAN", "program": "dft", "known_error": "On metals of V to Ni other than oxides and halides in our tests, it told rightly whether a magnet has a net moment or is an antiferromagnet in 82 of 96, made strong magnets' net moments 14% too large on average, and gave moments to 13 of 22 that have no magnetic order. Its competing phases and elements may have used any of our builds. Put on one zero, their energies agreed within 0.13 meV per atom in nine of ten, but about one magnetic run in fifty ended in another state."}, "notes": ["The moments are spins alone, and a site's is that within a sphere whose radius is about 0.4 of its atom's shortest bond.", "A label such as V1 counts that element's sites, in the structure's order.", "The polarisation is averaged over about 0.1 eV.", "Moments that are too large can reverse the polarisation's sign, as they do in iron.", "In our tests r²SCAN made most magnetic metals' net moments too large, a few by over half. A weak moment can be several times too large, and even a large one may not be real.", "r²SCAN's large moments on Mn made several metals' volumes over 5% too large in our tests."], "caution": "Some of these results are doubtful; see the notes after them.", "values": {"magnetic_order": "ferrimagnetic", "kind_of_order_is_decided_in_this_method": true, "net_moment_μB_per_formula_unit": 9.74, "magnetisation_T": 1.05, "site_moments_μB": {"V1": -1.72, "V2": -1.82, "Mn": 3.39}, "spin_polarisation_at_fermi_level_percent": 26, "list_of_orders": [{"order": "the ground state's order (spins opposed in all of the Mn–V1 pairs at 2.58 Å and none of the Mn–Mn pairs at 2.99 Å)", "energy_meV_per_magnetic_atom": 0}, {"order": "spins opposed in all of the Mn–Mn pairs at 2.99 Å (no moment on V)", "energy_meV_per_magnetic_atom": 178}, {"order": "spins opposed in half of the Mn–V1 pairs at 2.58 Å and none of the Mn–Mn pairs at 2.99 Å (0.5 μB on V)", "energy_meV_per_magnetic_atom": 212}, {"order": "the ground state's order (spins opposed in all of the Mn–V1 pairs at 2.58 Å and none of the Mn–Mn pairs at 2.99 Å) with other moments on V and Mn", "energy_meV_per_magnetic_atom": 265}]}, "structure": {"cell": {"a": 4.232, "c": 6.011}, "sites": [["V", "1a", 0, 0, 0], ["V", "1d", 0.5, 0.5, 0.5], ["Mn", "4i", 0, 0.5, 0.2453], ["Ge", "1b", 0, 0, 0.5], ["Si", "1c", 0.5, 0.5, 0]], "relaxed_in": "r²SCAN", "starting_structure": "a calculated one from the Open Quantum Materials Database"}, "ground_state": {"method": "r²SCAN", "program": "dft", "energy_above_hull_meV_per_atom": 30}, "notes_on_the_results": {"notes": ["By their coarse meshes of k-points, the list's energies can be several meV off.", "Spins are opposed in all of the Mn–V1 pairs at 2.58 Å and in all of the Mn–V2 pairs at 2.61 Å.", "This is the lowest state found from 36 collinear starts. The list's distances and energies, per V or Mn atom, are from rougher runs with fewer k-points, on one structure close to the final one. With the two compared states relaxed and with the full k-points, this state lies 30 meV per V or Mn atom below the state that parallel spins led to. Some spins of a parallel start turned over by themselves, so there is no relaxed parallel state to compare with. The list leaves out further states, from +265 up."]}}